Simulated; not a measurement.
{"reaction": "[Ce(H₂O)₈]³⁺ + H₂PO₄⁻ ⇌ [Ce(H₂PO₄)(H₂O)₇]²⁺ + H₂O", "what": "Binding of H₂PO₄⁻, to give Ce(III) with 1 × phosphate, at a net charge of +2", "ligand": {"name": "phosphate", "as_a_neutral_molecule": "H₃PO₄", "SMILES_without_its_movable_protons,_and_with_its_donors_numbered": "[O-:1]P([O-:2])([O-:3])=[O:4]"}, "about": "An equilibrium in water at 25 °C and infinite dilution, of the sort that decides what wet etches, cleans and polishes dissolve and keep in solution. A complex here has one central atom, and is given in its lowest form found, with whatever number of bound waters that has. Ions and ligands are crossed to fill series, so many of these species would really precipitate, polymerise or react further, or form too slowly to be seen, and none of that is considered.", "series": ["Binding of H₂PO₄⁻, to give M(III) with 1 × phosphate, at a net charge of +2", "Binding of L, with a charge of −1, to give Ce(III) with 1 × L, at a net charge of +2", "Binding of H₂PO₄⁻, to give Ce(III) with n × phosphate, at a net charge of +3 − n"], "method": {"solvent": "There are two models of the water, both inside a continuum. The fuller one gives each solute 12 explicit outer waters, beyond any that are bound to its centre. The other has no outer waters. The continuum has no hydrogen bonds, and hydrates small or highly charged ions too weakly, so without outer waters a reaction that neutralises charge is often too favourable by many powers of ten.", "structures": "The learned potential OrbMol-v2, with a cheap continuum and corrections from DFT, searched the number of bound waters, the donors, the protons' places, the shape and the conformation. The lowest forms were then relaxed in B3LYP-D4 by PySCF, in C-PCM water with SMD's radii, with def2-SVP on H to F, def2-TZVP on heavier atoms (less the main groups' f functions), and diffuse functions on N, chalcogens and halogens. They were ranked by their free energy in ωB97M-V, the main method, less 8 kJ/mol for each bound water, which is our estimate of its gain from outer waters. The lowest was given outer waters, as were any close second and any likely form with one or two more bound waters, which may last only among outer ones. The lowest of those was then taken, by that method and the potential's vibrations, or by DFT's own where those were in doubt. It's used in every method. The model with no outer waters uses the form from which that cluster was begun, which needn't be its own lowest. Except under its clusters, a species is described below as it is with no outer waters.", "outer_waters": "The learned potential searched about 250 arrangements of the outer waters on that form, and B3LYP-D4 relaxed the whole of the likeliest cluster in which the solute keeps its protons and ligands. Its vibrations are from one-sided differences of DFT's forces, less the potential's estimate of their anharmonic error. A solute X has the chemical potential of X(H₂O)₁₂, less that of (H₂O)₁₂ at a twelfth of the liquid's concentration. One minimum so stands for the liquid's many arrangements. Bound waters may come off as it relaxes, which leaves more than 12 outer ones, and those further ones are subtracted at water's own chemical potential. The solute's conformation isn't searched again among the waters, so it may keep an inner hydrogen bond that they would really open. A free ligand, or an ion with only water's ligands, usually has the mean of two or three independent searches. Any CCSD(T) value with outer waters is ωB97M-V's, plus what CCSD(T) changes in the reaction without them, in which each proton is for this counted as H₃O⁺ less H₂O. There is none if a species has another form among the waters.", "free_energies": "All methods share the terms for nuclear motion: a rigid rotor with B3LYP-D4's unscaled harmonic vibrations, from differences of its forces, with Grimme's free-rotor entropy for modes under about 100 cm⁻¹. Small imaginary wavenumbers, which waters' nearly free turns often give, count as real. The terms include the spin's multiplicity and the symmetry number, which for a complex and its clusters is that of its donors on the nearest ideal polyhedron, halved if it's chiral and its ligand isn't. A linear complex has the whole molecule's, if that is larger. Other forms, conformers and orbital degeneracy aren't counted. Solutes are at 1 mol/L, and water is the pure liquid.", "stand_ins": "So it searched again, with a closed-shell element standing in for the centre, for the forms and outer waters of [Ce(H₂O)₈]³⁺, and for the forms and outer waters of [Ce(H₂PO₄)(H₂O)₇]²⁺. DFT relaxed both results with the real element, and the second was taken if it was clearly lower or a new form.", "energies": "Final energies are single points by PySCF, in the def2-TZVPD basis with density fitting, in SMD's continuum of water at 25 °C, with SMD18's radii for Br and I and at least 2 Å for each metal. Elements past Kr have def2's scalar-relativistic core potentials, and there is no other relativity, no spin–orbit coupling and no counterpoise correction. The second continuum is C-PCM, with 1.2 times the van der Waals radii (1.32 Å for H, and at least 2.4 Å for metals) and no surface tensions. The values in a vacuum are on the same structures. There most ions with two or more negative charges don't bind their last electrons, which only the basis holds in. Ce has def2-TZVP, with no diffuse functions. Open shells are unrestricted. Several fillings of the centre's open shell were tried where its levels lie close. ", "water": "With outer waters, a water molecule's chemical potential is the step from (H₂O)₁₂ to (H₂O)₁₃, by the means of about 16 searches of each. Without them, it's that of one molecule in the continuum, at 55.34 mol/L.", "properties": "Charges, spins and Wiberg's bond orders are of ωB97M-V's orbitals in SMD, in intrinsic atomic orbitals that are built on the free atoms' Hartree–Fock orbitals. The frontier levels are that calculation's too, where the lowest empty one is often a diffuse state, and the dipole is about the centre of mass.", "tests": "Of 464 species that were searched again with twice the starts, 13 came out over 14 kJ/mol lower with outer waters, which is 2.5 powers of ten in a constant, and 13 as much higher. The largest fall was 25 kJ/mol. Of 925 searches of outer waters on ions that had several, 1 ended over 25 kJ/mol above their middle one, or the lower of two. Such a stray is left out, but wouldn't be noticed in a complex with a ligand, which nearly always has only one. In 189 reactions with no outer waters, ωB97M-V/def2-QZVPPD was 2.9 kJ/mol from the main method on average (4.2% of their free energies' mean size). In 189 reactions with no outer waters, ωB97M-V by Psi4 was 0.9 kJ/mol from the main method on average (1.3% of their free energies' mean size).", "runs": "The runs below include those on rival forms, whose warnings needn't apply to the forms that are used."}, "results": [{"model": "with 12 outer waters", "equation": "[Ce(H₂O)₈]³⁺ + H₂PO₄⁻ ⇌ [Ce(H₂PO₄)(H₂O)₇]²⁺ + H₂O", "known_error": "Against 553 binding constants that were measured, or follow from measured constants, ωB97M-V's values with 12 outer waters were 2.5 powers of ten off on average (50% of their mean size), with a mean error of +1.8. The other methods' average misses were: PBE0-D3(BJ) 3.3, r²SCAN-D4 2.9, CCSD(T) 2.5 (on 131). Between like-charged cases that differ only in the ion or the ligand, the 2741 changes were off by 67% of their measured mean size, and 92% of the 1754 of a power of ten or more had the right sign. Within one oxidation state, the 2708 changes were off by 67% of their measured mean size, and 92% of the 1736 of a power of ten or more had the right sign. The check of ωB97M-V, whose marks were 2 powers of ten, 50% and 85%, was missed. For the 270 with a ligand that we class, like this one, as binding by one donor, the mean error was +0.3, with a standard deviation of 1.9. For the 51 with this case's charges, the mean error was +0.3, with a standard deviation of 2.1. For the 12 with this ion, the mean error was +1.8, with a standard deviation of 2.0. For the 30 with this ligand, the mean error was −0.5, with a standard deviation of 2.0.", "scatter": "Independent searches of one solute's outer waters scatter by about 6 kJ/mol, which here is a standard deviation of about 1.4 in the value.", "log₁₀ K of binding": {"ωB97M-V": 1.8, "PBE0-D3(BJ)": 2.3, "r²SCAN-D4": 1.0}, "agreement": "The 3 methods agree in sign, and span 1.3, or 72% of ωB97M-V's value. They share the structures and the model of the water, whose errors aren't in that spread."}, {"model": "with no outer waters", "equation": "[Ce(H₂O)₈]³⁺ + H₂PO₄⁻ ⇌ [Ce(H₂PO₄)(H₂O)₇]²⁺ + H₂O", "known_error": "Against 553 binding constants that were measured, or follow from measured constants, ωB97M-V's values with no outer waters were 9.3 powers of ten off on average (185% of their mean size), with a mean error of +9.3. The other methods' average misses were: PBE0-D3(BJ) 10.0, r²SCAN-D4 10.1, LC-ωPBE-D3(BJ) 10.4, CCSD(T) 9.1 (on 188). Between like-charged cases that differ only in the ion or the ligand, the 2741 changes were off by 121% of their measured mean size, and 93% of the 1754 of a power of ten or more had the right sign. Within one oxidation state, the 2708 changes were off by 120% of their measured mean size, and 93% of the 1736 of a power of ten or more had the right sign. The check of ωB97M-V, whose marks were 2 powers of ten, 50% and 85%, was missed. For the 270 with a ligand that we class, like this one, as binding by one donor, the mean error was +6.9, with a standard deviation of 5.1. For the 51 with this case's charges, the mean error was +10.5, with a standard deviation of 5.4. For the 12 with this ion, the mean error was +8.8, with a standard deviation of 4.4. For the 30 with this ligand, the mean error was +6.5, with a standard deviation of 3.8.", "log₁₀ K of binding": {"ωB97M-V": 4.9, "PBE0-D3(BJ)": 5.6, "r²SCAN-D4": 5.0, "LC-ωPBE-D3(BJ)": 5.1}, "agreement": "The 4 methods agree in sign, and span 0.7, or 14% of ωB97M-V's value. They share the structures and the model of the water, whose errors aren't in that spread.", "in_another_continuum": {"ωB97M-V in C-PCM": 8.1}}], "free_energy's_parts_kJ_per_mol": {"ωB97M-V energy in a vacuum": -1046.6, "ωB97M-V SMD solvation": 982.3, "B3LYP-D4 nuclear motion, with spin and symmetry": 36.4, "total with no outer waters": -27.9, "ωB97M-V change to the model with outer waters": 17.6, "total with 12 outer waters": -10.3}, "species": [{"species": "[Ce(H₂O)₈]³⁺", "spin": "doublet", "spins_tried": ["doublet"], "ωB97M-V_⟨S²⟩": 0.75, "coordination_number": 8, "shape": "square antiprismatic", "bonds_to_the_centre": [{"donor": "H₂O", "B3LYP-D4_lengths_Å": [2.553, 2.557, 2.558, 2.562, 2.57, 2.571, 2.587, 2.587], "ωB97M-V_bond_orders": [0.32, 0.32, 0.32, 0.32, 0.31, 0.31, 0.3, 0.3]}], "ωB97M-V_charges_e": {"Ce": 1.59, "H₂O, on average": 0.18}, "ωB97M-V_spin_on_the_centre": 1.0, "most_positive_proton": {"on": "O", "ωB97M-V_charge_e": 0.432, "B3LYP-D4_bond_length_Å": 0.971}, "ωB97M-V_levels_eV": {"highest filled": -9.406, "lowest empty": 0.148}, "ωB97M-V_dipole_D": 0.64, "ωB97M-V_SMD_solvation_energy_kJ_per_mol": -1853.2, "B3LYP-D4_zero_point_energy_kJ_per_mol": 493.0, "symmetry_number": 8, "searched": {"relaxations by the learned potential": 528, "constitutions ranked by DFT": 22, "forms that DFT began to relax": 13}, "other_forms": [{"form": "[Ce(H₂O)₉]³⁺", "spin": "doublet", "shape": "tricapped trigonal prismatic", "donors": {"H₂O": 9}, "free_energy_above_it_with_no_outer_waters_kJ_per_mol": {"ωB97M-V": -2.5, "PBE0-D3(BJ)": 3.0, "r²SCAN-D4": -5.6, "LC-ωPBE-D3(BJ)": 4.5}}, {"form": "[Ce(H₂O)₇]³⁺", "spin": "doublet", "shape": "capped octahedral", "donors": {"H₂O": 7}, "free_energy_above_it_with_no_outer_waters_kJ_per_mol": {"ωB97M-V": 10.2, "PBE0-D3(BJ)": 6.1, "r²SCAN-D4": 14.4, "LC-ωPBE-D3(BJ)": 4.2}}], "forms_compared_with_outer_waters": {"about": "Each is from its own search, and as DFT left it. ", "forms": [{"form": "[Ce(H₂O)₈]³⁺", "spin": "doublet", "shape": "square antiprismatic", "donors": {"H₂O": 8}}, {"form": "[Ce(H₂O)₉]³⁺", "spin": "doublet", "shape": "capped square antiprismatic", "donors": {"H₂O": 9}}]}, "its_clusters_with_outer_waters": [{"hydrogen_bonds_given_to_the_outer_waters": 15, "hydrogen_bonds_taken_from_them": 6, "ωB97M-V_charge_on_them_e": 0.63, "B3LYP-D4_bonds_to_the_centre_Å": {"H₂O": [2.527, 2.54, 2.597, 2.598, 2.6, 2.601, 2.615, 2.618]}, "ωB97M-V_chemical_potential_less_that_with_no_outer_waters_kJ_per_mol": -4.1}, {"hydrogen_bonds_given_to_the_outer_waters": 15, "hydrogen_bonds_taken_from_them": 2, "ωB97M-V_charge_on_them_e": 0.85, "B3LYP-D4_bonds_to_the_centre_Å": {"H₂O": [2.527, 2.531, 2.538, 2.554, 2.568, 2.568, 2.625, 2.665]}, "ωB97M-V_chemical_potential_less_that_with_no_outer_waters_kJ_per_mol": -20.2}]}, {"species": "H₂PO₄⁻", "spin": "singlet", "the_ligands'_movable_protons_are_on": {"phosphoryl O": 2}, "most_positive_proton": {"on": "O", "ωB97M-V_charge_e": 0.425, "B3LYP-D4_bond_length_Å": 0.972}, "ωB97M-V_most_negative_donor's_charge_e": -1.15, "ωB97M-V_levels_eV": {"highest filled": -10.237, "lowest empty": 0.925}, "ωB97M-V_dipole_D": 7.3, "ωB97M-V_SMD_solvation_energy_kJ_per_mol": -314.3, "B3LYP-D4_zero_point_energy_kJ_per_mol": 95.9, "symmetry_number": 1, "searched": {"relaxations by the learned potential": 176, "constitutions ranked by DFT": 1, "forms that DFT began to relax": 2}, "its_clusters_with_outer_waters": [{"hydrogen_bonds_given_to_the_outer_waters": 2, "hydrogen_bonds_taken_from_them": 7, "ωB97M-V_charge_on_them_e": -0.21, "ωB97M-V_chemical_potential_less_that_with_no_outer_waters_kJ_per_mol": -25.5}, {"hydrogen_bonds_given_to_the_outer_waters": 2, "hydrogen_bonds_taken_from_them": 8, "ωB97M-V_charge_on_them_e": -0.24, "ωB97M-V_chemical_potential_less_that_with_no_outer_waters_kJ_per_mol": -30.9}, {"hydrogen_bonds_given_to_the_outer_waters": 2, "hydrogen_bonds_taken_from_them": 6, "ωB97M-V_charge_on_them_e": -0.21, "ωB97M-V_chemical_potential_less_that_with_no_outer_waters_kJ_per_mol": -27.9}]}, {"species": "[Ce(H₂PO₄)(H₂O)₇]²⁺", "spin": "doublet", "spins_tried": ["doublet"], "ωB97M-V_⟨S²⟩": 0.75, "coordination_number": 8, "shape": "square antiprismatic", "bonds_to_the_centre": [{"donor": "phosphoryl O of H₂PO₄", "B3LYP-D4_lengths_Å": [2.389], "ωB97M-V_bond_orders": [0.51]}, {"donor": "H₂O", "B3LYP-D4_lengths_Å": [2.569, 2.571, 2.58, 2.591, 2.598, 2.601, 2.662], "ωB97M-V_bond_orders": [0.31, 0.32, 0.3, 0.3, 0.29, 0.29, 0.25]}], "ωB97M-V_charges_e": {"Ce": 1.54, "H₂PO₄": -0.71, "H₂O, on average": 0.17}, "ωB97M-V_spin_on_the_centre": 1.01, "the_ligands'_movable_protons_are_on": {"phosphoryl O": 2}, "most_positive_proton": {"on": "O", "ωB97M-V_charge_e": 0.436, "B3LYP-D4_bond_length_Å": 0.972}, "ωB97M-V_levels_eV": {"highest filled": -9.189, "lowest empty": 0.209}, "ωB97M-V_dipole_D": 30.79, "ωB97M-V_SMD_solvation_energy_kJ_per_mol": -1154.5, "B3LYP-D4_zero_point_energy_kJ_per_mol": 539.9, "symmetry_number": 1, "searched": {"relaxations by the learned potential": 1320, "constitutions ranked by DFT": 151, "forms that DFT began to relax": 31}, "other_forms": [{"form": "[Ce(H₂PO₄)(H₂O)₈]²⁺", "spin": "doublet", "shape": "capped square antiprismatic", "donors": {"phosphoryl O of H₂PO₄": 1, "H₂O": 8}, "the_ligands'_movable_protons_are_on": {"phosphoryl O": 2}, "free_energy_above_it_with_no_outer_waters_kJ_per_mol": {"ωB97M-V": 6.8, "PBE0-D3(BJ)": 12.4, "r²SCAN-D4": 2.3, "LC-ωPBE-D3(BJ)": 13.3}}, {"form": "[Ce(H₂PO₄)(H₂O)₆]²⁺", "spin": "doublet", "shape": "capped trigonal prismatic", "donors": {"phosphoryl O of H₂PO₄": 1, "H₂O": 6}, "the_ligands'_movable_protons_are_on": {"phosphoryl O": 2}, "free_energy_above_it_with_no_outer_waters_kJ_per_mol": {"ωB97M-V": 2.5, "PBE0-D3(BJ)": -0.6, "r²SCAN-D4": 2.0, "LC-ωPBE-D3(BJ)": -1.3}}], "B3LYP-D4_harmonic_wavenumbers_cm⁻¹": "33 51 65 67 68 74 78 86 89 92 101 103 105 121 124 126 133 137 150 170 186 194 215 218 226 233 240 246 254 259 266 275 276 279 283 289 300 366 378 383 387 388 390 393 429 447 469 487 494 501 748 754 796 865 1005 1060 1161 1239 1558 1560 1565 1567 1569 1575 1591 3322 3520 3746 3753 3755 3756 3756 3758 3759 3808 3822 3833 3835 3836 3837 3839", "B3LYP-D4_atoms_Å": "Ce 0.000 0.000 0.000; O -0.576 -2.099 -0.985; P -1.015 -3.469 -0.511; O 0.168 -3.894 0.516; O -2.314 -3.299 0.402; O -1.265 -4.540 -1.508; O -0.045 1.417 2.177; O 0.940 -1.560 1.815; O 0.174 0.381 -2.556; O 2.390 -0.697 -0.677; O -2.001 1.499 -0.590; O -2.085 -0.789 1.454; O 1.264 2.231 -0.432; H -1.931 -0.776 2.413; H 0.754 -2.481 1.526; H 3.066 -0.725 0.019; H -0.392 0.974 2.968; H -0.449 -0.130 -3.097; H -1.850 2.190 -1.255; H 1.021 2.975 0.142; H -2.887 -0.258 1.315; H 0.076 -4.784 0.898; H 0.092 1.298 -2.865; H -2.443 1.944 0.151; H 2.232 2.173 -0.379; H 0.805 1.799 2.450; H 2.796 -0.220 -1.418; H 0.524 -1.470 2.686; H -2.321 -2.428 0.878", "forms_compared_with_outer_waters": {"about": "Each is from its own search, and as DFT left it. Their free energies are by ωB97M-V and the learned potential's vibrations, and are unsure by about 10 kJ/mol. ", "forms": [{"form": "[Ce(H₂PO₄)(H₂O)₇]²⁺", "spin": "doublet", "shape": "square antiprismatic", "donors": {"phosphoryl O of H₂PO₄": 1, "H₂O": 7}, "the_ligands'_movable_protons_are_on": {"phosphoryl O": 2}, "free_energy_kJ_per_mol": 0}, {"form": "[Ce(H₂PO₄)(H₂O)₈]²⁺", "spin": "doublet", "shape": "capped square antiprismatic", "donors": {"phosphoryl O of H₂PO₄": 1, "H₂O": 8}, "the_ligands'_movable_protons_are_on": {"phosphoryl O": 2}, "free_energy_kJ_per_mol": 21}]}, "its_clusters_with_outer_waters": [{"hydrogen_bonds_given_to_the_outer_waters": 13, "hydrogen_bonds_taken_from_them": 5, "ωB97M-V_charge_on_them_e": 0.59, "B3LYP-D4_bonds_to_the_centre_Å": {"phosphoryl O of H₂PO₄": [2.413], "H₂O": [2.553, 2.557, 2.584, 2.602, 2.611, 2.621, 2.633]}, "ωB97M-V_chemical_potential_less_that_with_no_outer_waters_kJ_per_mol": -31.7}], "the_first_cluster's_B3LYP-D4_atoms_Å": "Ce 0.000 0.000 0.000; O -0.787 -1.953 -1.180; P -1.565 -3.206 -0.848; O -0.653 -3.990 0.205; O -2.884 -2.790 -0.041; O -1.983 -4.090 -1.979; O 0.327 1.022 2.391; O 0.679 -1.923 1.542; O -0.228 0.638 -2.513; O 2.228 -0.960 -0.892; O -1.532 2.111 -0.114; O -2.215 -0.606 1.288; O 1.621 1.971 -0.100; H -2.090 -0.562 2.267; H 0.283 -2.758 1.217; H 3.008 -0.707 -0.375; H -0.385 0.706 2.993; H -1.022 0.227 -2.946; H -1.387 2.607 -0.950; H 1.291 2.770 0.349; H -2.935 0.028 1.052; H -1.042 -4.836 0.585; H -0.347 1.610 -2.609; H -2.490 1.873 -0.078; H 2.086 2.263 -0.925; H 0.216 1.998 2.307; H 2.399 -0.643 -1.812; H 0.634 -1.954 2.525; H -2.696 -2.027 0.585; O 2.988 2.578 -2.369; H 2.626 3.295 -2.911; H 2.811 1.754 -2.880; O 0.691 -1.835 4.302; H 0.952 -2.588 4.852; H 1.429 -1.175 4.346; O -0.713 3.348 -2.454; H -1.287 3.777 -3.108; H 0.031 3.957 -2.322; O 2.473 0.175 3.910; H 2.645 0.810 4.622; H 1.783 0.600 3.345; O -1.658 -6.218 1.186; H -2.452 -6.054 1.720; H -1.044 -6.667 1.789; O -1.532 -0.350 3.899; H -2.057 -0.078 4.665; H -0.838 -0.971 4.226; O 2.267 0.134 -3.385; H 2.393 -0.309 -4.238; H 1.291 0.256 -3.262; O -4.015 1.061 0.119; H -4.850 1.424 0.450; H -4.241 0.403 -0.596; O -0.011 3.604 1.583; H -0.762 3.274 1.038; H -0.320 4.402 2.036; O -1.963 -2.989 -4.442; H -1.944 -3.434 -3.554; H -1.080 -3.131 -4.816; O -4.359 -0.865 -1.718; H -3.692 -0.704 -2.427; H -3.995 -1.615 -1.210; O -2.426 -0.452 -3.667; H -2.746 0.058 -4.427; H -2.233 -1.365 -4.017"}], "run_times": ["a search by a learned potential (OrbMol-v2, with a cheap continuum), with single points by B3LYP-D4 in C-PCM water in PySCF, 3 runs (3 to 31 atoms): 18 to 640 s each on 8 vCPUs (AMD EPYC).", "relaxation of the likeliest forms by B3LYP-D4 in C-PCM water, in PySCF, 9 runs (26 to 35 atoms): 551 to 5,000 s each on 16 vCPUs (AMD EPYC, Intel Xeon).", "a search by a learned potential (OrbMol-v2, with a cheap continuum), with single points and forces by B3LYP-D4 in C-PCM water in PySCF (31 atoms): 680 s on 8 vCPUs (AMD EPYC).", "a search by a learned potential (OrbMol-v2, with a cheap continuum and a closed-shell stand-in for the centre), with single points by B3LYP-D4 in C-PCM water in PySCF (28 atoms): 506 s on 8 vCPUs (AMD EPYC).", "a search by a learned potential (OrbMol-v2, with a cheap continuum and a closed-shell stand-in for the centre), with single points and forces by B3LYP-D4 in C-PCM water in PySCF (28 atoms): 740 s on 8 vCPUs (AMD EPYC).", "relaxation of the likeliest forms by B3LYP-D4 in C-PCM water, in PySCF (19 atoms): 372 s on 8 vCPUs (AMD EPYC).", "relaxation of the likeliest forms by B3LYP-D4 in C-PCM water, in PySCF, 2 runs (3 to 7 atoms): 17 to 50 s each on 4 vCPUs (AMD EPYC).", "vibrations by B3LYP-D4 in C-PCM water, in PySCF, 2 runs (3 to 7 atoms): 5 to 67 s each on 4 vCPUs (AMD EPYC).", "def2-TZVPD single points in PySCF, in four functionals in SMD water, and in ωB97M-V also in C-PCM and a vacuum, 6 runs (3 to 25 atoms): 11 to 1,155 s each on 4 vCPUs (AMD EPYC, Intel Xeon).", "def2-TZVPD single points in PySCF, in four functionals in SMD water, and in ωB97M-V also in C-PCM and a vacuum, 13 runs (23 to 32 atoms): 748 to 2,034 s each on 8 vCPUs (AMD EPYC, Intel Xeon).", "vibrations by B3LYP-D4 in C-PCM water, in PySCF, 6 runs (26 to 32 atoms): 895 to 1,471 s each on 32 vCPUs (AMD EPYC, Intel Xeon).", "vibrations by B3LYP-D4 in C-PCM water, in PySCF, 2 runs (22 to 25 atoms): 736 to 1,107 s each on 16 vCPUs (AMD EPYC).", "a search of outer waters by a learned potential (OrbMol-v2, with a cheap continuum), 9 runs (43 to 68 atoms): 651 to 1,788 s each on 32 vCPUs (AMD EPYC, Intel Xeon).", "relaxation with outer waters by B3LYP-D4 in C-PCM water, in PySCF, 12 runs (61 to 68 atoms): 1,302 to 6,016 s each on 32 vCPUs (AMD EPYC, Intel Xeon).", "a search of outer waters by a learned potential (OrbMol-v2, with a cheap continuum), with a closed-shell stand-in for the centre, 6 runs (61 to 68 atoms): 1,282 to 2,475 s each on 32 vCPUs (AMD EPYC, Intel Xeon).", "def2-TZVPD single points in PySCF, in three functionals in SMD water, 5 runs (61 to 65 atoms): 1,321 to 1,954 s each on 32 vCPUs (AMD EPYC, Intel Xeon).", "vibrations with outer waters by B3LYP-D4 in C-PCM water, in PySCF, 20 runs (43 to 65 atoms): 1,238 to 3,749 s each on 32 vCPUs (AMD EPYC, Intel Xeon).", "relaxation with outer waters by B3LYP-D4 in C-PCM water, in PySCF, 3 runs (43 atoms): 320 to 361 s each on 16 vCPUs (AMD EPYC, Intel Xeon).", "def2-TZVPD single points in PySCF, in three functionals in SMD water, 3 runs (43 atoms): 411 to 801 s each on 16 vCPUs (AMD EPYC).", "a search by a learned potential (OrbMol-v2, with a cheap continuum), with single points by B3LYP-D4 in C-PCM water in PySCF (32 atoms): 1,316 s on 16 vCPUs (AMD EPYC).", "a search by a learned potential (OrbMol-v2, with a cheap continuum), with single points and forces by B3LYP-D4 in C-PCM water in PySCF, 2 runs (32 atoms): 1,745 to 2,517 s each on 16 vCPUs (AMD EPYC).", "a search by a learned potential (OrbMol-v2, with a cheap continuum and a closed-shell stand-in for the centre), with single points by B3LYP-D4 in C-PCM water in PySCF (32 atoms): 1,985 s on 16 vCPUs (AMD EPYC).", "a search by a learned potential (OrbMol-v2, with a cheap continuum and a closed-shell stand-in for the centre), with single points and forces by B3LYP-D4 in C-PCM water in PySCF, 2 runs (32 to 35 atoms): 2,460 to 3,450 s each on 16 vCPUs (AMD EPYC).", "def2-TZVPD single points in PySCF, in three functionals in SMD water (68 atoms): 1,396 s on 60 vCPUs (Intel Xeon)."]}